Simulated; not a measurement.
{"title": "On bare wurtzite ZnO(10-10), BCl₃ converts the oxide: one Zn atom leaves with Cl ligands, and the rest of the reagent stays", "sort": "conversion", "process": "A model of a step in thermal atomic layer etching. Materials and reagents are varied systematically, so this pair needn't be a known or workable etch.", "surface": "bare wurtzite ZnO(10-10). The reacting atom is one of the top Zn atoms, chosen for its low coordination. It starts with 3 O as neighbours.", "notation": "Each energy is that of its equation's right side less the left, so it's negative where energy is released. What isn't in square brackets is a gas.", "series": [{"series": "On oxides, BCl₃ converts the oxide: a metal atom leaves with Cl ligands, and the rest of the reagent stays", "what_changes": "the surface", "here": "bare wurtzite ZnO(10-10)"}, {"series": "On bare wurtzite ZnO(10-10), a reagent converts the oxide: one Zn atom leaves with Cl ligands, and the rest of the reagent stays", "what_changes": "the reagent", "here": "BCl₃"}, {"series": "On bare wurtzite ZnO(10-10), MCl₃ converts the oxide: one Zn atom leaves with Cl ligands, and the rest of the reagent stays", "what_changes": "the central atom M", "here": "B"}], "method": {"slab": "The slab was cut from the bulk crystal, with 4 bilayers, of which the lowest 2 are held. Its back is bare and relaxed. For this record DFT relaxed all but the 64 held atoms of the slab's 128 (Zn₆₄O₆₄), in a periodic cell of 12.23 by 12.23 Å at 116° (1.34 nm²) that is 30 Å high.", "dft": "Plane-wave PAW DFT in our DFT code, with a cutoff of 570 eV (around which the plane waves fade out), the Γ point alone, Gaussian smearing of 0.02 eV and a dipole correction. Each gas is one molecule in a box, at the same cutoff. Structures were converged on r²SCAN+rVV10's own forces, to 0.03 eV/Å unless a doubt says otherwise, by our optimiser, in which a learned potential only chooses the next point. Each energy is then a single point with a search for lower electronic states, magnetic ones included. The values in HSE06-D3(BJ), rev-vdW-DF2, RPBE and ωB97M-V are such single points on r²SCAN+rVV10's structures, and not those methods' own minima or saddles. RPBE has no dispersion term, so can put a state that dispersion binds, as it does a large adsorbed molecule, far too high.", "search": "Each changed surface was searched with the potential PET-MAD-S 1.6, learned from r²SCAN without spin, with D3(BJ) added, in 432 relaxations from random starts, short hot dynamics, ligands placed anew and hops of anions. Only forms in which every ligand is whole and bonded to some metal atom or the new centre, and no other metal atom has moved by over 1.6 Å, were counted. Those counts include a deeper search, from new starts and with more moves of anions, for the surface with 1 B in place of its Zn atom, and 1 Cl adsorbed. Molecules' shapes and spins were searched with the learned potential OrbMol-v2. DFT relaxed the lowest one or few of each, and its own lowest is given. A lower form may exist."}, "known_errors": ["This sort of step hasn't been checked against measurements on surfaces.", "A search with twice the effort and another seed led DFT to a form of one of the changed surfaces over 0.1 eV lower in 11 of 46 repeated cases (by up to 1.33 eV). Those repeats were made without any deeper search. On halides, slabs with 1.5 to 2.1 times the atoms changed 12 cases' energies by 0.076 eV on average (2.1% of their mean size), and by at most 0.22. VASP, on the same structures and where it found the same total moments, changed 26 cases' energies by 0.035 eV on average (1.3% of their mean size), and by at most 0.18. A finer k-mesh changed 24 cases' energies by 0.007 eV on average (0.2% of their mean size), and by at most 0.08.", "With two or more ligands on the atom, one search alone can miss a far lower form. ", "Molecules and crystals passed our check of the changes between like cases, against measured or tabulated enthalpies, which include the vibrations that these energies lack. r²SCAN+rVV10's mean errors, with their shares of the enthalpies' mean size, were 0.17 eV (5%) for 19 sublimations of halides, 0.10 eV (9%) for 13 gaseous dimers and adducts, 0.31 eV (33%) for 9 gas reactions that each exchange two to four F for Cl (half of it from InF₃ alone) and 0.33 eV (35%) for 4 reactions that form gaseous acetylacetonates. In the first two groups its values mostly lie above the enthalpies. On r²SCAN+rVV10's structures the four shares were 4, 8, 50 and 52% in HSE06-D3(BJ); 11, 10, 39 and 46% in rev-vdW-DF2; 43, 42, 41 and 53% in RPBE; 4, 5, 35 and 24% in ωB97M-V.", "Energies are electronic ones, extrapolated to no smearing, with no zero-point, thermal or entropy terms and no spin–orbit coupling. They hold for this slab and coverage, and the slab's size wasn't varied for this case.", "These are differences between minima. No barrier was calculated, nor any decomposition of the ligands, and each gas is the one written molecule, though some would condense or form larger ones.", "A conversion counts from the free reagent and the bare surface, so it includes the binding of all that stays. The merely adsorbed reagent may lie far lower, so a negative value doesn't show that the oxide is etched."], "values": [{"quantity": "energy of the conversion", "definition": "[the starting surface] + BCl₃ → [the surface with 1 B in place of its Zn atom, and 1 Cl adsorbed] + ZnCl₂", "eV": {"r²SCAN+rVV10": -2.87, "HSE06-D3(BJ)": -3.02, "rev-vdW-DF2": -2.95, "RPBE": -3.17, "ωB97M-V": -3.24}, "agreement": "The 4 methods with dispersion agree on the sign, and span 0.37 eV, or 13% of r²SCAN+rVV10's value. RPBE, without dispersion, has the same sign as r²SCAN+rVV10."}], "states": {"about": "All of these are r²SCAN+rVV10's, unless a key names another method. An atom's number is its place in the cell, and a bonded neighbour is any atom within about 1.3 times the sum of the covalent radii. A slab's gap and edges are those of the whole thin slab at its k-points, surface states and underside included, so they aren't the material's own. Where a molecule has no bound empty level, its LUMO is a state of its box. The dipole is the whole cell's, and is positive where its positive end is on top. Numbers differ from state to state. Positions are those of the reacting atom, its ligands and their bonded neighbours, or of the atoms around a vacancy, with the vacuum along +z.", "each": [{"state": "the starting surface", "formula": "Zn₆₄O₆₄", "bonded_neighbours_Å": {"Zn115": "O123 1.84, O107 1.91, O110 1.91"}, "bonds_that_tie_it_to_the_surface_Å": {"Zn115": [1.84, 1.91, 1.91]}, "bader_charges_e": {"Zn115": 1.25}, "gap_eV": {"r²SCAN+rVV10": 1.26, "HSE06-D3(BJ)": 2.55}, "band_edges_from_the_vacuum_eV": {"r²SCAN+rVV10": {"highest_filled": -5.91, "lowest_empty": -4.65}, "HSE06-D3(BJ)": {"highest_filled": -6.72, "lowest_empty": -4.17}}, "dipole_e_Å": -0.02}, {"state": "BCl₃", "formula": "BCl₃", "bonded_neighbours_Å": {"B1": "Cl4 1.74, Cl3 1.74, Cl2 1.74"}, "bader_charges_e": {"B1": 2.12, "Cl4": -0.71}}, {"state": "the surface with 1 B in place of its Zn atom, and 1 Cl adsorbed", "formula": "Zn₆₃BO₆₄Cl", "other_starts_relaxed_by_dft_lie_higher_by_eV": [0.11, 0.13, 0.17], "bonded_neighbours_Å": {"B128": "O122 1.37, O107 1.38, O110 1.43"}, "bonds_that_tie_it_to_the_surface_Å": {"B128": [1.37, 1.38, 1.43]}, "ligands'_bonds_to_metal_atoms_Å": ["Cl: Cl129–Zn115 2.25, Cl129–Zn116 2.41"], "bader_charges_e": {"B128": 2.41, "Cl129": -0.6}, "gap_eV": {"r²SCAN+rVV10": 1.31, "HSE06-D3(BJ)": 2.61}, "band_edges_from_the_vacuum_eV": {"r²SCAN+rVV10": {"highest_filled": -6.15, "lowest_empty": -4.84}, "HSE06-D3(BJ)": {"highest_filled": -7.01, "lowest_empty": -4.4}}, "dipole_e_Å": -0.18}, {"state": "ZnCl₂", "formula": "ZnCl₂", "bonded_neighbours_Å": {"Zn1": "Cl3 2.05, Cl2 2.05"}, "bader_charges_e": {"Zn1": 1.09, "Cl2": -0.55, "Cl3": -0.55}, "homo_lumo_gap_eV": {"r²SCAN+rVV10": 5.9, "HSE06-D3(BJ)": 6.79}}]}, "run_times": ["r²SCAN+rVV10 relaxation in our DFT code, with the learned potential PET-MAD choosing the steps, 5 runs (128 to 129 atoms): 30 to 147 s each on 16 vCPUs (AMD EPYC, Intel Xeon).", "r²SCAN+rVV10 single point in our DFT code, with a search for lower electronic states, 5 runs (128 to 129 atoms): 71 to 135 s each on 16 vCPUs (AMD EPYC).", "search for low forms with the learned potential PET-MAD and D3(BJ), 3 runs (129 atoms): 1,713 to 2,263 s each on 16 vCPUs (AMD EPYC).", "search for low forms with the learned potential PET-MAD and D3(BJ), 2 runs (128 to 129 atoms): 1,570 to 2,413 s each on 32 vCPUs (AMD EPYC).", "rev-vdW-DF2 single point in our DFT code, with a search for lower electronic states, 2 runs (128 to 129 atoms): 40 to 69 s each on 16 vCPUs (AMD EPYC).", "RPBE single point in our DFT code, with a search for lower electronic states, 2 runs (128 to 129 atoms): 31 to 67 s each on 16 vCPUs (AMD EPYC).", "HSE06-D3(BJ) single point in our DFT code, with a search for lower electronic states, 2 runs (128 to 129 atoms): 13 to 19 s each on one H200.", "ωB97M-V single point in our DFT code, with a search for lower electronic states (128 atoms): 30 s on one H100.", "search for a molecule's low forms with the learned potential OrbMol-v2, 2 runs (3 to 4 atoms): 10 to 17 s each on 8 vCPUs (AMD EPYC).", "r²SCAN+rVV10 relaxation of a molecule in our DFT code, with the learned potential OrbMol-v2 choosing the steps, 2 runs (3 to 4 atoms): 14 to 16 s each on 16 vCPUs (AMD EPYC).", "r²SCAN+rVV10 single point of a molecule in our DFT code, with a search for lower electronic states, 2 runs (3 to 4 atoms): 34 to 41 s each on 8 vCPUs (AMD EPYC).", "rev-vdW-DF2 single point of a molecule in our DFT code, with a search for lower electronic states, 2 runs (3 to 4 atoms): 20 to 23 s each on 8 vCPUs (AMD EPYC).", "RPBE single point of a molecule in our DFT code, with a search for lower electronic states, 2 runs (3 to 4 atoms): 10 to 15 s each on 8 vCPUs (AMD EPYC).", "HSE06-D3(BJ) single point of a molecule in our DFT code, with a search for lower electronic states, 2 runs (3 to 4 atoms): 23 to 24 s each on 8 vCPUs (AMD EPYC).", "ωB97M-V single point of a molecule in our DFT code, with a search for lower electronic states, 2 runs (3 to 4 atoms): 72 to 93 s each on 8 vCPUs (AMD EPYC).", "ωB97M-V single point in our DFT code, with a search for lower electronic states (129 atoms): 33 s on one H200."]}